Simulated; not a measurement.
{"formula": "C6H14N4O8S2", "space_group": "Cc", "property": "orbital make-up of the electronic states", "method": {"name": "r²SCAN+rVV10, with Löwdin's projections of the states", "program": "our DFT code", "known_error": "In our tests on 61 crystals, our DFT code and VASP agreed within 0.05 eV on a centre and 1 point on a share nine times in ten, but another choice of orbitals often changes a share by 10 to 60% of itself, and typically moves a centre by 0.1 eV, or by 0.3 for an early metal's d and 0.7 for a metal's p."}, "notes": ["Our DFT code projects the states on free atoms' orbitals, made orthogonal by Löwdin's method, and our own script averages over energy, so counts and shares are approximate.", "A shell's centre is the mean energy of the middle 80% of its filled states, over all its element's atoms, and its marks are the means around their 10% and 90% points. Its count includes its share of the bonds, so a formally empty shell has one too.", "Energies are from the valence-band top, and states are counted down to −12 eV. A shell may have gaps between its marks, so its centre is a mean and needn't be a level. Weight in a distant band can pull a mark far out, and the centre too.", "The shares of the highest filled and the lowest empty state are means over any states that are degenerate with them. Those within 0.3 eV can differ, since a flatter band nearby can outweigh that state.", "The rest of the states lies in shells that aren't named, such as most elements' outer s, or in no orbital, as between the atoms.", "The remaining notes are on the crystal's structure and ground state.", "In a crystal of molecules, the gap in r²SCAN+rVV10 was typically 35 to 45% narrower than by G₀W₀ in our tests."], "caution": "Some of these results are doubtful; see the notes after them.", "values": {"filled_shells": {"C 2p": {"electrons_per_atom": 2.7, "centre_eV": -5.48, "lower_mark_eV": -10.4, "upper_mark_eV": -1.1}, "H 1s": {"electrons_per_atom": 0.5, "centre_eV": -7.96, "lower_mark_eV": -10.6, "upper_mark_eV": -4.7}, "O 2p": {"electrons_per_atom": 4.9, "centre_eV": -3.79, "lower_mark_eV": -8.0, "upper_mark_eV": -1.4}, "N 2p": {"electrons_per_atom": 4.0, "centre_eV": -7.57, "lower_mark_eV": -10.0, "upper_mark_eV": -2.8}, "S 3p": {"electrons_per_atom": 1.3, "centre_eV": -6.96, "lower_mark_eV": -9.2, "upper_mark_eV": -4.7}}, "shares_within_0.3_eV_of_the_valence_band_top_percent": {"C 2p": 56, "N 2p": 35, "O 2p": 4, "H 1s": 2, "the rest": 3}, "shares_within_0.3_eV_of_the_conduction_band_bottom_percent": {"C 2p": 89, "H 1s": 2, "N 2p": 1, "the rest": 7}, "shares_of_the_highest_filled_state_percent": {"C 2p": 54, "N 2p": 38, "O 2p": 3, "H 1s": 3, "the rest": 3}, "shares_of_the_lowest_empty_state_percent": {"C 2p": 89, "H 1s": 2, "O 2p": 1, "N 2p": 1, "the rest": 7}}, "structure": {"cell": {"a": 9.184, "b": 17.846, "c": 7.258, "beta": 104.81}, "sites": [["C", "4a", 0, 0.0293, 0], ["C", "4a", 0.0112, 0.1609, 0.916], ["C", "4a", 0.0783, 0.0918, 0.9582], ["C", "4a", 0.2828, 0.3898, 0.4643], ["C", "4a", 0.3501, 0.4594, 0.5046], ["C", "4a", 0.3618, 0.3295, 0.4177], ["H", "4a", -0.0028, 0.0822, 0.536], ["H", "4a", 0.0734, 0.2073, 0.8765], ["H", "4a", 0.0556, 0.37, 0.3367], ["H", "4a", 0.0894, 0.4319, 0.5188], ["H", "4a", 0.1167, 0.3398, 0.5662], ["H", "4a", 0.152, 0.0517, 0.4758], ["H", "4a", 0.1831, 0.2507, 0.3619], ["H", "4a", 0.2071, 0.3647, 0.9365], ["H", "4a", 0.2547, 0.0424, 0.8709], ["H", "4a", 0.2861, 0.133, 0.9483], ["H", "4a", 0.292, 0.0649, 0.1045], ["H", "4a", 0.285, 0.5054, 0.5391], ["H", "4a", 0.318, 0.2375, 0.2445], ["H", "4a", 0.3489, 0.2167, 0.4778], ["O", "4a", 0.005, 0.2074, 0.3478], ["O", "4a", 0.0357, 0.4828, 0.0905], ["O", "4a", 0.0588, 0.3871, 0.8571], ["O", "4a", 0.2368, 0.2622, 0.7273], ["O", "4a", 0.3162, 0.0622, 0.3516], ["O", "4a", 0.322, 0.3495, 0.989], ["O", "4a", 0.3776, 0.2169, 0.0355], ["O", "4a", 0.4434, 0.142, 0.6143], ["N", "4a", 0.0698, 0.0389, 0.542], ["N", "4a", 0.1268, 0.3817, 0.4721], ["N", "4a", 0.237, 0.0821, 0.9663], ["N", "4a", 0.2973, 0.2553, 0.3721], ["S", "4a", 0.3623, 0.2772, 0.8915], ["S", "4a", 0.4651, 0.0824, 0.4792]], "relaxed_in": "r²SCAN+rVV10", "starting_structure": "a measured one from the Crystallography Open Database"}, "ground_state": {"method": "r²SCAN+rVV10", "program": "our DFT code", "energy_above_hull_meV_per_atom": 116, "magnetic_order": "none"}, "notes_on_the_results": {"notes": ["What a shell has below the lowest energy that is counted, as in the 2s bands of N, O and F, is left out, so its count can be short. That limit may run through a band here, so the marks and centres of C 2p, H 1s and N 2p may depend on it."]}, "run_times": {"this_property": ["Our DFT code, r²SCAN+rVV10 single point with density of states (68 atoms, 4×4×4 k-mesh, 392-point k-mesh for the density of states): 6.8 min on 16 vCPUs (Intel Xeon)."]}}